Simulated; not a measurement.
{"step": "Ni(CH2CHCH2)2* + H* → Ni(CH2CHCH2)* + CH3CHCH2*", "face": "NiSi(111)", "about": "Part of a network of reactions for the thermal atomic layer deposition of NiSi on itself. The slab was cut from the crystal at rev-vdW-DF2's lattice (a = 5.156, b = 3.364, c = 5.600 Å), and is 8.2 Å thick, with its lowest 57% of atoms held and Ni and Si outermost. In rev-vdW-DF2 it had the lowest surface energy, by only 1 to 3%, of 39 endings of 9 low-index faces that aren't polar, each in its smallest cell, at chemical potentials midway between those of the film's equilibria with its two neighbouring solids. In rev-vdW-DF2's tests of this slab with Cl, CO and an adatom, a finer k-mesh than the energies' moved an energy of adsorption by up to 0.01 eV (0.8%), a wider cell (where the site was the same) by 0.009 eV (0.7%), and more held layers by 0.03 eV (2.3%), where the percentages are of those energies' mean size.", "method": "Plane-wave PAW DFT in our DFT code. rev-vdW-DF2 made the structures and vibrations, from starts that learned potentials proposed, and r²SCAN+rVV10, optB88-vdW and RPBE are single points on those structures. optB88-vdW is close kin to rev-vdW-DF2, so their agreement shows little, and RPBE has no dispersion, so it binds large fragments too weakly. A star marks what is adsorbed. Each fragment is alone in its cell on a clean face, where a film that grows is crowded and rough. Energies are electronic, with no zero-point energy unless they say so. The slab is Ni42Si48, with its lowest 51 atoms held, in a cell of 1.16 nm² by 25 Å, with a dipole correction. Its k-mesh is 2×2 shifted for structures and 3×3 shifted for energies, which are extrapolated from a Gaussian smearing of 0.2 eV. Each energy had a search for lower electronic states. rev-vdW-DF2's also tested for a magnet, and the other methods have spin only where it found one. Wavenumbers are with the slab held still, so by the reduced mass the stretch of a bond to one of its atoms is too low, by up to about half where that atom is much the lighter. Reactants and products are each at their lowest found, and apart, from runs that aren't among those timed here. For a metal complex that any cycle doses, a whole silane, H2, O2, O3 and N2O, that is only among the forms in which it lands from the gas. Atoms count as bonded within 1.22 times the sum of their covalent radii plus 0.1 Å, and hollows of different stacking aren't told apart.", "search": "The learned potential PET-MAD began 32 scans, and refined the lowest. Another learned potential climbed from 32 copies of the lowest tops. DFT tried 3 of the lowest paths, and a lower one may exist. Moves between sites and conformers are taken to be faster than the step. One calculator jumped between all these structures, which is the likely cause of any warning on its trajectory's energy.", "known_errors": ["Against 15 barriers of small molecules on Ru, Rh, Ir and NiAl, derived from measurements (three are those of functionals that match molecular beams, one of them RPBE), the mean absolute error was 0.41 eV (46% of the mean size) in rev-vdW-DF2, 0.50 (55%) in r²SCAN+rVV10, 0.35 (39%) in optB88-vdW and 0.16 (18%) in RPBE. On average rev-vdW-DF2 put the 7 from the gas 0.56 eV (77%) too low, the 5 splittings on the surface 0.29 eV (31%) too low and the 3 recombinations 0.28 eV (22%) too high. In rev-vdW-DF2, 29 differences between them of over 0.2 eV (0.87 on average) were 58% off, and 86% had the right sign. So rev-vdW-DF2 missed our pass mark (0.2 eV and 25%, with differences under 50% off and 85% right in sign). RPBE met it. Trends between faces are barely tested. No measured case had a halogen, a precursor or a large ligand, or was on Mo or a silicide.", "In all 26 whole reactions that were checked against tabulated enthalpies (of metal halides, carbonyls and RuO₄), all four methods put the way from the gaseous precursor to the film too far uphill, by a mean 1.6 to 1.9 eV a molecule (47% to 57% of the mean size). Their spread doesn't show this error, and how it's shared among the steps is unknown.", "A random 162 steps were searched again on PET-MAD alone, about three times as hard and from another seed. In rev-vdW-DF2 its top was over 0.1 eV lower (about 14% of a typical barrier) in 24, and that much higher in 11. Only 10 of the lower ones were converged saddles that lead to the products, and those were at most 0.5 eV lower.", "As a test of the program alone, VASP made r²SCAN+rVV10 single points on the same structures for 1099 steps of smaller fragments without spin. Its barriers differed from our DFT code's by a mean 0.004 eV (0.6% of their mean size), and by at most 0.03."], "outcome": "The top is a saddle that was converged on DFT's forces, with a negative curvature along its mode. DFT relaxations from its two sides gave the structures before and after it. Those could stop at 0.05 eV/Å, so either may be a shelf and no true minimum.", "top_above_the_reactants_eV": {"rev-vdW-DF2": 1.5, "r²SCAN+rVV10": 1.76, "optB88-vdW": 1.55, "RPBE": 1.68, "range": "0.26 eV, 16% of their mean size (0.26 eV without RPBE)"}, "reaction_energy_eV": {"rev-vdW-DF2": -1.08, "r²SCAN+rVV10": -1.1, "optB88-vdW": -1.05, "RPBE": -1.13, "range": "0.08 eV, 7% of their mean size (0.05 eV without RPBE)", "signs": "agree"}, "rates": {"about": "By transition-state theory, at kT/h over the highest in free energy of the top and the two sides, with no tunnelling, diffusion or count of equivalent paths. Where two fragments meet, a constant is per site, and is to be multiplied by both coverages. The adsorbate's atoms vibrate harmonically on a rigid slab, with imaginary modes and those under 50 cm⁻¹ raised to that, which understates the entropy of what is loosely bound.", "°C": [200, 300, 400], "forward": {"rev-vdW-DF2_zero_point_change_to_the_top_eV": -0.06, "rev-vdW-DF2_prefactor_over_the_top_at_300_°C_per_s": "1.1e+13", "log10_rate_constant_per_s": {"rev-vdW-DF2": [-2.4, 0.4, 2.3], "r²SCAN+rVV10": [-5.1, -1.9, 0.4], "optB88-vdW": [-2.9, 0.0, 2.0], "RPBE": [-4.3, -1.2, 0.9], "range": [2.7, 2.3, 1.9], "range_without_RPBE": [2.7, 2.3, 1.9]}}, "backward": {"rev-vdW-DF2_zero_point_change_to_the_top_eV": -0.17, "rev-vdW-DF2_prefactor_over_the_top_at_300_°C_per_s": "1.2e+13", "log10_rate_constant_per_s": {"rev-vdW-DF2": [-12.8, -8.2, -5.0], "r²SCAN+rVV10": [-15.7, -10.6, -7.0], "optB88-vdW": [-12.9, -8.3, -5.0], "RPBE": [-15.2, -10.2, -6.7], "range": [2.9, 2.4, 2.0], "range_without_RPBE": [2.9, 2.4, 2.0]}}}, "in_rev-vdW-DF2": {"apart": {"Ni(CH2CHCH2)2*": "Ni to 2 Ni and 1 Si; C to 1 Si (×2)", "H*": "H to 1 Si", "Ni(CH2CHCH2)*": "Ni to 1 Ni and 3 Si; C to 1 Si", "CH3CHCH2*": "C to 1 Si (×2)"}, "along_the_path": {"before": {"eV_against_the_top_on_the_structures_mesh": -0.06, "parting_Ni1–C10_Å": 2.11, "forming_C15–H18_Å": 2.62, "bonded": "Ni to 2 Ni and 3 Si; C to 1 Si; H to 1 Ni and 1 Si"}, "top": {"eV_against_the_top_on_the_structures_mesh": 0.0, "parting_Ni1–C10_Å": 2.15, "forming_C15–H18_Å": 1.85, "bonded": "Ni to 2 Ni and 3 Si; C to 1 Si; H to 1 Ni"}, "after": {"eV_against_the_top_on_the_structures_mesh": -1.36, "parting_Ni1–C10_Å": 4.69, "forming_C15–H18_Å": 1.1, "bonded": "Ni to 2 Ni and 3 Si; C to 1 Si"}}, "at_the_top": {"bonds_to_the_slab_Å": {"Ni1–Si(s)": [2.27, 2.33, 2.36], "Ni1–Ni(s)": [2.73, 2.76], "C2–Si(s)": [1.95], "H18–Ni(s)": [1.55]}, "own_bonds_Å": {"C2–C5": 1.48, "Ni1–C7": 2.2, "C5–C7": 1.38, "Ni1–C10": 2.15, "C10–C13": 1.45, "C13–C15": 1.36}, "bader_charge_e": -0.89, "bader_charges_e": {"Ni1": -0.04, "C2": -0.58, "C5": -0.06, "C7": -0.12, "C10": -0.16, "C13": -0.01, "C15": -0.08}, "work_function_eV": {"clean": 4.92, "with_it": 4.36}, "d_band_centre_of_the_bonded_atoms_when_clean_eV": -2.04, "largest_move_of_a_slab_atom_Å": 0.33, "wavenumbers_cm-1": "146i 73 105 121 125 151 168 179 193 208 237 279 312 343 344 418 460 498 524 686 704 706 714 812 878 901 929 942 947 986 1016 1030 1090 1172 1182 1258 1259 1342 1372 1395 1402 1428 1518 1580 2937 2968 2995 3020 3027 3034 3044 3065 3126 3138", "structure_Å": "Ni1 0.00 0.00 0.89; C2 1.84 2.65 1.77; H3 2.82 2.74 2.27; H4 1.30 3.60 1.91; C5 1.07 1.52 2.35; H6 1.65 0.75 2.85; C7 -0.31 1.52 2.45; H8 -0.86 2.40 2.13; H9 -0.83 0.85 3.14; C10 -0.02 -1.48 2.45; H11 0.56 -0.86 3.14; H12 0.54 -2.39 2.18; C13 -1.36 -1.75 2.91; H14 -1.93 -0.92 3.34; C15 -2.02 -2.93 2.75; H16 -1.50 -3.83 2.42; H17 -3.04 -3.07 3.14; H18 -2.53 -2.68 0.99; Ni(s) 1.28 0.84 -1.37; Si(s) -0.73 1.70 -0.57; Si(s) -0.98 -1.70 -0.26; Ni(s) -2.52 0.11 -0.23; Si(s) 2.05 -0.79 0.09; Si(s) 2.32 2.49 -0.11; Ni(s) -3.14 -2.46 -0.42"}}, "run_times": ["a search for a fragment's poses with the learned potential PET-MAD (107 atoms): 1,981 s on 16 vCPUs (AMD EPYC).", "a search for a step's saddles with the learned potential PET-MAD (108 atoms): 2,713 s on 16 vCPUs (AMD EPYC).", "rev-vdW-DF2 search for a saddle and its ends in our DFT code, with the learned potential PET-MAD choosing the steps, 2 runs (108 atoms): 705 to 1,782 s each on 16 vCPUs (AMD EPYC).", "rev-vdW-DF2 relaxation of a slab in our DFT code (90 atoms): 40 s on 16 vCPUs (AMD EPYC).", "rev-vdW-DF2 single point on a slab in our DFT code, with a search for lower electronic states, 3 runs (90 to 108 atoms): 27 to 509 s each on 16 vCPUs (AMD EPYC, Intel Xeon).", "r²SCAN+rVV10 single point on a slab in our DFT code, with a search for lower electronic states, 2 runs (90 to 108 atoms): 126 to 281 s each on 16 vCPUs (AMD EPYC).", "optB88-vdW single point on a slab in our DFT code, with a search for lower electronic states, 2 runs (90 to 108 atoms): 44 to 85 s each on 16 vCPUs (AMD EPYC).", "RPBE single point on a slab in our DFT code, with a search for lower electronic states, 2 runs (90 to 108 atoms): 29 to 69 s each on 16 vCPUs (AMD EPYC).", "searches for saddles and their ends with a learned potential, and not DFT (108 atoms): 13 s on one shared H100.", "rev-vdW-DF2 force constants of an adsorbate by finite differences in our DFT code, 3 runs (108 atoms): 603 to 805 s each on 16 vCPUs (AMD EPYC)."]}